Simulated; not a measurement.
{"formula": "YRh2Ga", "space_group": "R-3m", "property": "optical response and colour of a metal", "method": {"name": "r²SCAN", "program": "dft", "known_error": "In our tests on 21 metals, its reflectance near 633 nm missed the measured one by 4 percentage points in the median, but by 19 to 28 in copper, TiN and AuAl₂, and in an earlier test by 38 in VN."}, "notes": ["The spectrum is that of independent particles, without local fields or spin–orbit coupling. The free electrons' damping isn't calculated, but taken as 0.1 eV. The transitions between bands are smeared by 0.1 eV, and their lifetimes, which would smooth peaks and dips, are left out.", "A reflectance is a flat surface's at normal incidence, and the colour is that of its mirror reflection in daylight. They and ε are means over polarisations. The film is free-standing and has that mean ε, and the sunlight is AM1.5G. The sphere is far smaller than the wavelength, and a value for a range is a mean over photon energy. The dip is the lowest clear local minimum from 390 to 750 nm, and its place is only rough.", "The lowest plasmon is taken as the first energy at which ε₁ rises through zero with an ε₂ under 2, or under 5 if that zero is sharp. The strongest peak of energy loss can lie far higher. Over 8 eV ε₁ often grazes zero, so the plasmon can be many eV wide, and another zero could have counted. Its energy hasn't been tested against measurement."], "values": {"unscreened_plasma_energy_of_free_electrons_eV": 2.92, "least_unscreened_plasma_energy_over_polarisations_eV": 2.36, "polarisation_of_plasmon_and_onset": "along c", "lowest_plasmon_eV": 12.73, "interband_onset_eV": null, "reflectance_percent": {"450 nm": 57, "550 nm": 62, "633 nm": 61, "650 nm": 60}, "permittivity_at_633_nm": {"ε1": -4.8, "ε2": 25}, "dip_in_reflectance": {"wavelength_nm": 700, "reflectance_percent": 59}, "interband_ε2": {"0.5 eV": 100, "0.75 eV": 64, "1 eV": 40, "1.25 eV": 34, "1.5 eV": 29, "2 eV": 24, "3 eV": 9.7, "5 eV": 6.9}, "plasmonic_quality_−ε1/ε2_at_633_nm": 0.19, "colour_CIELAB": {"L*": 83, "a*": -3, "b*": 4, "C*": 5}, "sunlight_absorbed_by_an_opaque_piece_percent": 37, "daylight_through_a_10_nm_film_percent": 20, "width_of_hyperbolic_range_eV": 0.0, "absorption_of_a_small_sphere_in_water_um2_per_um3": {"400 to 700 nm": 17, "700 to 1350 nm": 4.4}, "mean_interband_ε2_from_800_to_2500_nm": 49}, "structure": {"cell": {"a": 5.533, "c": 23.34}, "sites": [["Y", "3a", 0, 0, 0], ["Y", "6c", 0, 0, 0.1404], ["Rh", "18h", 0.1643, 0.8357, 0.2509], ["Ga", "3b", 0, 0, 0.5], ["Ga", "6c", 0, 0, 0.3341]], "relaxed_in": "r²SCAN", "starting_structure": "a calculated one from the Alexandria database"}, "ground_state": {"method": "r²SCAN", "program": "dft", "energy_above_hull_meV_per_atom": 0, "magnetic_order": "none"}, "notes_on_the_results": {"notes": ["The free electrons' plasma energy is 2.92 eV (2.4 across c and 3.8 along c). The plasmon is given for light polarised along c, where the crystal conducts best. That polarisation's ε₁ first rises through zero at 10.21 eV, but with an ε₂ of 2.2 that is too damped to count as a plasmon. With such a loss a zero counts only if its width is under a fifth of its energy, and this one's width is 2.67 eV. The lowest zero that is sharp, or has little loss, is the plasmon at 12.73 eV.", "For light polarised along c, the ε₂ of the transitions between bands is already over 1 at 0.3 eV, the lowest energy that is looked at, so no onset is given. A clear window, in which it stays under 1 just above the plasmon, is looked for only where the plasmon lies under 5 eV.", "At 633 nm, by axis, ε is 0.58 + 24i across c and −15 + 26i along c. Depending on the polarisation, it reflects 56% across c and 70% along c, a contrast of 14 points.", "The absorption of a small sphere of it in water has no strong, clear peak between 0.5 and 5 eV, but rises to 68 μm² per μm³ by 5 eV. The sphere's plasmon needs ε₁ near −3.5 and a small ε₂.", "From 0.43 eV to 1.34 eV, ε₁ is negative for one polarisation and positive for another, and that is the widest of several such stretches. But to count as hyperbolic it has to be larger in size than ε₂ in both, and no such range is 0.05 eV wide. Within that stretch it comes nearest at 1.05 eV, where ε is 5.8 + 39i across c and −38 + 40i along c."]}, "run_times": {"this_property": ["r²SCAN single point with independent-particle optics (12 atoms, 320 k-points, 196 bands, k·p interpolation between the k-points): 2.8 min on 4 vCPUs (AMD EPYC)."]}}